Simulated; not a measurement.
{"formula": "Zr3Rh4", "space_group": "R-3", "property": "shifts of the vibrations at Γ with pressure", "method": {"name": "harmonic modes at Γ, from force constants by perturbation theory in r²SCAN, in cells with 2% less and more volume, with the shape and atoms relaxed", "program": "The DFT code, with our own scripts for the modes and their slopes", "known_error": "In our only test on a metal, Sb, the slope was nearly twice the measured one, while in 14 insulators without moments, half of 62 measured slopes, all under 10 cm⁻¹ per GPa, were met within 0.4."}, "notes": ["A Grüneisen parameter is −d ln ν/d ln V, and a slope is that times the frequency over the bulk modulus, both at zero pressure and 0 K.", "In our tests, two codes' Grüneisen parameters differed by up to 0.15 for lines above 170 cm⁻¹, and mostly by up to 0.4 for those from 90 to 150, and none under 90 was compared. For a line near 90 cm⁻¹ that pressure softens fast, they were −5.9 and −4.4.", "In our tests on 20 non-magnetic metals in r²SCAN, 1.5 times the k-points along each axis changed the highest line's Grüneisen parameter by 3% or less in 18, and by 10 and 14% in the other two.", "The k-points can move a metal's low modes far: in our tests a denser mesh raised one by half in one metal, and made a large imaginary one real in another."], "caution": "Some of these results are doubtful; see the notes after them.", "values": {"highest_mode_slope_cm-1_per_GPa": 2.7, "highest_mode_gruneisen_parameter": 2.15, "least_gruneisen_parameter_of_modes_from_50_cm-1": 0.7, "modes": [{"frequency_cm-1": 63, "symmetry": "Eu", "allowed_in": "infrared", "gruneisen_parameter": 0.7, "slope_cm-1_per_GPa": 0.2, "kinetic_energy_and_motion": "Rh 68%, Zr 32%"}, {"frequency_cm-1": 65, "symmetry": "Ag", "allowed_in": "Raman", "gruneisen_parameter": 2.1, "slope_cm-1_per_GPa": 0.7, "kinetic_energy_and_motion": "Rh 74%, Zr 26%"}, {"frequency_cm-1": 81, "symmetry": "Au", "allowed_in": "infrared", "gruneisen_parameter": 2.5, "slope_cm-1_per_GPa": 1.1, "kinetic_energy_and_motion": "Rh 59%, Zr 41%"}, {"frequency_cm-1": 85, "symmetry": "Eu", "allowed_in": "infrared", "gruneisen_parameter": 1.1, "slope_cm-1_per_GPa": 0.5, "kinetic_energy_and_motion": "Rh 62%, Zr 38%"}, {"frequency_cm-1": 89, "symmetry": "Eg", "allowed_in": "Raman", "gruneisen_parameter": 2.2, "slope_cm-1_per_GPa": 1.1, "kinetic_energy_and_motion": "Rh 78%, Zr 22%"}, {"frequency_cm-1": 102, "symmetry": "Eg", "allowed_in": "Raman", "gruneisen_parameter": 1.8, "slope_cm-1_per_GPa": 1.0, "kinetic_energy_and_motion": "Rh 50%, Zr 50%"}, {"frequency_cm-1": 108, "symmetry": "Au", "allowed_in": "infrared", "gruneisen_parameter": 1.2, "slope_cm-1_per_GPa": 0.8, "kinetic_energy_and_motion": "Rh 87%"}, {"frequency_cm-1": 110, "symmetry": "Ag", "allowed_in": "Raman", "gruneisen_parameter": 2.5, "slope_cm-1_per_GPa": 1.6, "kinetic_energy_and_motion": "Rh 65%, Zr 35%"}, {"frequency_cm-1": 111, "symmetry": "Eu", "allowed_in": "infrared", "gruneisen_parameter": 2.4, "slope_cm-1_per_GPa": 1.4, "kinetic_energy_and_motion": "Rh 97%"}, {"frequency_cm-1": 135, "symmetry": "Ag", "allowed_in": "Raman", "gruneisen_parameter": 1.8, "slope_cm-1_per_GPa": 1.4, "kinetic_energy_and_motion": "Rh 63%, Zr 37%"}, {"frequency_cm-1": 135, "symmetry": "Eg", "allowed_in": "Raman", "gruneisen_parameter": 2.1, "slope_cm-1_per_GPa": 1.5, "kinetic_energy_and_motion": "Zr 56%, Rh 44%"}, {"frequency_cm-1": 137, "symmetry": "Eu", "allowed_in": "infrared", "gruneisen_parameter": 2.0, "slope_cm-1_per_GPa": 1.5, "kinetic_energy_and_motion": "Rh 87%"}, {"frequency_cm-1": 143, "symmetry": "Au", "allowed_in": "infrared", "gruneisen_parameter": 1.8, "slope_cm-1_per_GPa": 1.4, "kinetic_energy_and_motion": "Rh 58%, Zr 42%"}, {"frequency_cm-1": 156, "symmetry": "Au", "allowed_in": "infrared", "gruneisen_parameter": 2.2, "slope_cm-1_per_GPa": 1.9, "kinetic_energy_and_motion": "Rh 56%, Zr 44%"}, {"frequency_cm-1": 161, "symmetry": "Au", "allowed_in": "infrared", "gruneisen_parameter": 1.9, "slope_cm-1_per_GPa": 1.7, "kinetic_energy_and_motion": "Rh 63%, Zr 37%"}, {"frequency_cm-1": 164, "symmetry": "Eu", "allowed_in": "infrared", "gruneisen_parameter": 2.5, "slope_cm-1_per_GPa": 2.3, "kinetic_energy_and_motion": "Zr 51%, Rh 49%"}, {"frequency_cm-1": 168, "symmetry": "Ag", "allowed_in": "Raman", "gruneisen_parameter": 2.5, "slope_cm-1_per_GPa": 2.3, "kinetic_energy_and_motion": "Rh 51%, Zr 49%"}, {"frequency_cm-1": 170, "symmetry": "Eg", "allowed_in": "Raman", "gruneisen_parameter": 1.95, "slope_cm-1_per_GPa": 1.8, "kinetic_energy_and_motion": "Rh 74%, Zr 26%"}, {"frequency_cm-1": 180, "symmetry": "Eg", "allowed_in": "Raman", "gruneisen_parameter": 2.61, "slope_cm-1_per_GPa": 2.6, "kinetic_energy_and_motion": "Zr 57%, Rh 43%"}, {"frequency_cm-1": 182, "symmetry": "Eu", "allowed_in": "infrared", "gruneisen_parameter": 2.65, "slope_cm-1_per_GPa": 2.7, "kinetic_energy_and_motion": "Zr 58%, Rh 42%"}, {"frequency_cm-1": 193, "symmetry": "Au", "allowed_in": "infrared", "gruneisen_parameter": 2.41, "slope_cm-1_per_GPa": 2.6, "kinetic_energy_and_motion": "Zr 58%, Rh 42%"}, {"frequency_cm-1": 196, "symmetry": "Eu", "allowed_in": "infrared", "gruneisen_parameter": 2.23, "slope_cm-1_per_GPa": 2.4, "kinetic_energy_and_motion": "Zr 65%, Rh 35%"}, {"frequency_cm-1": 201, "symmetry": "Ag", "allowed_in": "Raman", "gruneisen_parameter": 2.37, "slope_cm-1_per_GPa": 2.7, "kinetic_energy_and_motion": "Zr 68%, Rh 32%"}, {"frequency_cm-1": 213, "symmetry": "Eg", "allowed_in": "Raman", "gruneisen_parameter": 2.04, "slope_cm-1_per_GPa": 2.4, "kinetic_energy_and_motion": "Zr 89%"}, {"frequency_cm-1": 216, "symmetry": "Ag", "allowed_in": "Raman", "gruneisen_parameter": 2.32, "slope_cm-1_per_GPa": 2.8, "kinetic_energy_and_motion": "Zr 86%"}, {"frequency_cm-1": 225, "symmetry": "Au", "allowed_in": "infrared", "gruneisen_parameter": 2.15, "slope_cm-1_per_GPa": 2.7, "kinetic_energy_and_motion": "Rh 73%, Zr 27%"}], "bulk_modulus_GPa": 180, "percent_change_of_axes_for_1_percent_of_volume": {"a": 0.34, "c": 0.32}}, "structure": {"cell": {"a": 12.176, "c": 5.569}, "sites": [["Zr", "18f", 0.038, 0.2153, 0.2273], ["Rh", "3a", 0, 0, 0], ["Rh", "3b", 0, 0, 0.5], ["Rh", "18f", 0.0432, 0.2522, 0.716]], "relaxed_in": "r²SCAN", "starting_structure": "a calculated one from the Materials Cloud three-dimensional crystals database, as copied in the data set Massive Atomic Diversity"}, "ground_state": {"method": "r²SCAN", "program": "dft", "energy_above_hull_meV_per_atom": 0, "magnetic_order": "none"}, "notes_on_the_results": {"notes": ["If it's really a metal, free electrons largely hide the infrared lines.", "A separate calculation of its harmonic spectrum, by frozen waves, found no imaginary mode at its own wavevectors."]}, "run_times": {"this_property": ["r²SCAN relaxation in a fixed cell, 5 runs (14 atoms, 490 k-points): from 41 s to 70 s (both of those: 3 steps) on 16 vCPUs (Intel Xeon), summing to 4.8 min.", "r²SCAN DFPT Γ-point phonons with their ground state, 3 runs (14 atoms, 490 k-points): 59 min to 1.9 h each on 16 vCPUs (Intel Xeon), summing to 4.4 h.", "Together these used 71 vCPU-hours."]}}